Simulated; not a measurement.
{"formula": "YMnCuGe2", "space_group": "I-4m2", "property": "orbital make-up of the electronic states", "method": {"name": "r²SCAN, with Löwdin's projections of the states", "program": "our DFT code", "known_error": "In our tests on 61 crystals, our DFT code and VASP agreed within 0.05 eV on a centre and 1 point on a share nine times in ten, but another choice of orbitals often changes a share by 10 to 60% of itself, and typically moves a centre by 0.1 eV, or by 0.3 for an early metal's d and 0.7 for a metal's p."}, "notes": ["Our DFT code projects the states on free atoms' orbitals, made orthogonal by Löwdin's method, and our own script averages over energy, so counts and shares are approximate.", "A shell's centre is the mean energy of the middle 80% of its filled states, over all its element's atoms, and its marks are the means around their 10% and 90% points. Its count includes its share of the bonds, so a formally empty shell has one too.", "Energies are from the Fermi level, and states are counted down to −12 eV, or −17 for Y 4d, Ge 4s and Ge 4p. A shell may have gaps between its marks, so its centre is a mean and needn't be a level. Weight in a distant band can pull a mark far out, and the centre too.", "Densities of states are of both spins, and are converged to about 5%, except beside narrow peaks and in dips. Those at the Fermi level are averaged over about 0.1 eV, so beside a steep edge they take in its tail.", "The rest of the states lies in shells that aren't named, such as most elements' outer s, or in no orbital, as between the atoms. Most metals' empty p shells aren't projected on, so their neighbours' counts and shares take in part of that weight.", "The d shell of Y is wide enough to take in part of the neighbours' states, so its weight in the filled states and at the Fermi level can be too high.", "The remaining notes are on the crystal's structure and ground state.", "r²SCAN can give a metal moments that are too large, or that the real one lacks, and can choose the wrong order."], "values": {"filled_shells": {"Y 4d": {"electrons_per_atom": 2.1, "centre_eV": -2.8, "lower_mark_eV": -8.4, "upper_mark_eV": -0.4}, "Mn 3d": {"electrons_per_atom": 5.7, "centre_eV": -3.06, "lower_mark_eV": -4.6, "upper_mark_eV": -1.0}, "Cu 3d": {"electrons_per_atom": 9.7, "centre_eV": -3.54, "lower_mark_eV": -4.5, "upper_mark_eV": -2.4}, "Ge 4s": {"electrons_per_atom": 1.4, "centre_eV": -9.42, "lower_mark_eV": -11.1, "upper_mark_eV": -4.4}, "Ge 4p": {"electrons_per_atom": 3.3, "centre_eV": -3.48, "lower_mark_eV": -6.4, "upper_mark_eV": -1.1}}, "states_at_the_fermi_level_per_eV_per_atom": 0.42, "mean_states_per_eV_per_atom_in_ranges_from_the_fermi_level": {"−1.5 to 0 eV": 0.43, "−0.3 to 0 eV": 0.4, "0 to 0.3 eV": 0.38, "0 to 1.5 eV": 0.49}, "shares_at_the_fermi_level_percent": {"Mn 3d": 30, "Y 4d": 27, "Ge 4p": 23, "Cu 3d": 7, "Ge 4s": 3, "the rest": 10}, "states_at_the_fermi_level_per_eV_per_atom_of_its_element": {"Y 4d": 0.57, "Mn 3d": 0.64, "Cu 3d": 0.14, "Ge 4s": 0.029, "Ge 4p": 0.24}}, "structure": {"cell": {"a": 4.053, "c": 10.621}, "sites": [["Y", "2a", 0, 0, 0], ["Mn", "2c", 0, 0.5, 0.25], ["Cu", "2d", 0, 0.5, 0.75], ["Ge", "4e", 0, 0, 0.3829]], "relaxed_in": "r²SCAN", "starting_structure": "a calculated one from the Alexandria database"}, "ground_state": {"method": "r²SCAN", "program": "our DFT code", "energy_above_hull_meV_per_atom": 16, "magnetic_order": "ferromagnetic"}, "notes_on_the_results": {"notes": ["Within 1.5 eV of the Fermi level the density of states, per eV and atom and averaged over about 0.1 eV, is highest (1.13) at the upper end of that range. Within 1.5 eV of the Fermi level it is lowest (0.27) at +0.35 eV."]}, "run_times": {"this_property": ["Our DFT code, r²SCAN single point with density of states (5 atoms, 9×9×9 k-mesh, 17×17×17 k-mesh for the density of states, spin-polarised): 46 s on 16 vCPUs (AMD EPYC)."]}}